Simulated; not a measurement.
{"formula": "BaLaAuS3", "space_group": "Pnma", "property": "band gap under pressure", "method": {"name": "r²SCAN+rVV10, from cells of slightly less and more volume with the shape and atoms relaxed, at 0 K", "program": "dft", "known_error": "In our tests of r²SCAN on nine mostly stiff crystals without moments, the gap's dE/d ln V was on average 1.0 eV from the measured one and its dE/dP 7 meV per GPa, though a soft crystal's error per GPa can be many times that."}, "notes": ["The slopes leave out spin–orbit coupling, which can change them.", "The remaining notes are on the crystal's structure and ground state.", "The gap in r²SCAN+rVV10 is typically 20 to 30% too narrow, by our tests."], "caution": "Some of these results are doubtful; see the notes after them.", "structure": {"cell": {"a": 10.695, "b": 4.205, "c": 13.652}, "sites": [["Ba", "4c", 0.2409, 0.25, 0.003], ["La", "4c", 0.4952, 0.25, 0.7537], ["Au", "4c", 0.2544, 0.25, 0.284], ["S", "4c", 0.0679, 0.25, 0.393], ["S", "4c", 0.247, 0.25, 0.6713], ["S", "4c", 0.4457, 0.25, 0.3885]], "relaxed_in": "r²SCAN+rVV10", "starting_structure": "a calculated one from the Open Quantum Materials Database"}, "values": {"gap_slope_with_pressure_meV_per_GPa": -8.3, "gap_slope_with_log_volume_eV": 0.44, "least_direct_gap_slope_with_log_volume_eV": 0.44, "hydrostatic_bulk_modulus_GPa": 52.7}, "ground_state": {"method": "r²SCAN+rVV10", "program": "dft", "energy_above_hull_meV_per_atom": 27, "band_gap_eV": 2.03, "band_gap_with_spin_orbit_eV": 2.01, "magnetic_order": "none"}, "notes_on_the_results": {"notes": ["With 2% less and more volume (steps of 0.02 in ln V), and the shape and atoms relaxed, the pressure changes by +1.11 and −0.99 GPa, which is a bulk modulus of 52.7 GPa. Each 1% of volume changes a by 0.37%, b by 0.23% and c by 0.40%.", "The r²SCAN+rVV10 gap changes by −13 meV when squeezed and by +5 meV when stretched, so dE/d ln V is 0.44 eV and dE/dP is −8.3 meV per GPa. The two sides differ, so that slope is rough.", "The gap stays direct, so the least direct gap has nearly the same slope.", "A slope of under 1 eV in the volume is within the method's error, so even its sign is unsure."]}, "run_times": {"this_property": ["r²SCAN+rVV10 relaxation in a fixed cell, 8 runs (24 atoms, 72 k-points): from 31 s (3 steps) to 69 s (6 steps) on 16 vCPUs (Intel Xeon), summing to 7.2 min.", "r²SCAN+rVV10 single point with band energies, 3 runs (24 atoms, 20 k-points, bands at 24 k-points): 16 to 19 s each on 16 vCPUs (Intel Xeon), summing to 52 s.", "Together these used 2.1 vCPU-hours."]}}